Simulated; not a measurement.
{"property": "formation energy and charge levels of a defect in a 2D semiconductor or insulator", "host": "monolayer WSe₂ (2H)", "formula": "WSe2", "defect": "Te on a site of Se beside a vacancy on a site of Se in the same plane of atoms", "symbol": "Te_Se–v_Se", "series": ["Atoms on a site of Se, beside a vacancy on a site of Se in the same plane of atoms, in monolayer WSe₂, with what is put in changing", "Monolayers with Te on the site of an anion beside a vacancy on the site of an anion in the same plane of atoms, with the host changing"], "method": "Plane-wave PAW DFT in our DFT code, on a free-standing monolayer that repeats only in its plane, with no symmetry and no vibrations. r²SCAN+rVV10 made 64 rough relaxations in a cell of 48 sites at one k-point, from different sites, remade bonds, random moves and net spins, and from the lowest neutral shapes among 120 relaxations in the learned potential PET-MAD and in another. r²SCAN+rVV10 relaxed the lowest few at each charge in the main cell of 108 sites at Γ, and HSE06, which has no dispersion here, relaxed the lowest few of those, and each charge's shape at the next. r²SCAN+rVV10 also tried HSE06's lowest. rev-vdW-DF2 relaxed only r²SCAN+rVV10's lowest, or failing that HSE06's. Each of these three functionals has its own lattice, which is held. Forces were brought under 0.025 eV/Å. The charges from −2 to +2 were tried. The screened hybrid is a single point on HSE06's structure. It is r²SCAN with a share of exact exchange that follows the sheet's calculated screening, from 6% at short range to 100% at long range. Spin–orbit coupling is only in the values that name it, which are single points with any moment along the normal. Each listed charge's lowest state in the main cell was tested by our DFT code's search for lower electronic states. A charged cell is corrected to a lone defect by our own form of the dielectric-slab correction (after Komsa and others, Phys. Rev. X 4, 031044), with r²SCAN+rVV10's static polarisabilities and the far atoms' potentials.", "lab_check_and_known_error": "This kind missed its lab check for levels, sites and ionisation energies, and passed it for the type of doping. The levels were measured by tunnelling in Mo and W dichalcogenides on substrates, while these sheets are free, and are themselves uncertain by 0.1 to 0.35 eV. With spin–orbit shifts added, HSE06's one-electron levels missed 21 measured depths by 0.30 eV on average (14% of the gap, against a mark of 10%), mostly by being shallower, and ordered 87% of clearly different pairs rightly. Its charge transition levels missed 12 by 0.29 eV (15%), the screened hybrid's by 0.27 (14%), and both ordered only 55% rightly. HSE06 had the measured type of doping in 24 of 26 cases, and the site, shape or spin in 10 of 14, some of them measured on thicker crystals, and two hosts' ionisation energies missed by 3% on average. Before doubtful measurements were set aside those were 25 of 29, 10 of 15 and, for three hosts, 6%. No formation energy was checked against a measurement. In r²SCAN+rVV10, and mostly in Mo and W dichalcogenides, a cell about twice as large moved formation energies and levels by 0.02 eV on average (under 1% of the mean energy or gap), though a shallow carrier's can move by 0.2. In that functional VASP repeated 49 formation energies to 0.02 eV on average (0.7% of their mean size), and 99 levels to under 0.01 eV (0.3% of the gap). In 59 cases from across this kind, a search with three times the starts found an HSE06 state that was over 0.1 eV lower (4% of a typical gap) at 10 of 195 charges, by up to 0.85 eV, though at none in a Mo or W dichalcogenide.", "definitions": "A defect counts as named while its guests stay near their sites and no other atom leaves its own by most of a bond. Other defects of the same atoms, such as swaps, weren't searched in full. Charge transition levels are thermodynamic, between the lowest shapes and spins found at each charge, and include the weakly screened energy of charging a sheet in vacuum. Of the band gaps, only the screened hybrid's and G₀W₀'s have that energy too, so a level just beyond another method's edge (a negative depth) can be inside a free sheet's gap. The screened hybrid's depths can be a few tenths of an eV too large, as its gap is mostly wider than G₀W₀'s and lacks spin–orbit coupling. A substrate or a dielectric would narrow the gap, and make donors and acceptors shallower. A carrier spreads over the cell if its mean weight on the outer half of the atoms is over 60% of that on all. A charge that is only such a carrier isn't counted, and a method that doesn't hold a charge has no value for its levels. A defect that is positive at mid-gap acts as a donor, and one that is negative as an acceptor, while a neutral one may still be a deep trap. There two charges are given where a level lies within 0.1 eV, and a neutral defect's spread carrier counts as given up. The screening length is 2π times the in-plane polarisability. One-electron levels are Kohn–Sham eigenvalues above that method's valence band, aligned by the far atoms with no charge correction. They're among the ten bands on either side of the last filled one, less those that spread over the cell. Without spin or spin–orbit coupling each holds two electrons. HSE06's solid reservoirs have r²SCAN+rVV10's cells, which are scaled to its own minimum unless they hold layers, chains or molecules. In a limit that is rich in one of the host's elements, the monolayer sets the other's, and no further compound is considered. A method in which the monolayer is unstable against its elements has no such limits. Heights count from the bent sheet, and nearest atoms are in Å from the defect's middle, with z along the normal. Moments are Hirshfeld's. A small v is a vacancy.", "notes": ["At the charge +2, r²SCAN+rVV10 didn't hold a further hole at the defect.", "At the charge +1, r²SCAN+rVV10 didn't hold a further hole at the defect.", "In HSE06 the level to the charge -2 lies well inside the conduction band, and isn't listed."], "host_values": {"lattice_constants_Å": {"HSE06": [3.287], "r²SCAN+rVV10": [3.299], "rev-vdW-DF2": [3.304]}, "bonds_in_HSE06_Å": {"W–Se": [2.52]}, "band_gap_eV": {"HSE06": 2.08, "screened hybrid": 2.58, "r²SCAN+rVV10": 1.7, "rev-vdW-DF2": 1.6, "r²SCAN+rVV10 with spin–orbit coupling": 1.41, "G₀W₀ from r²SCAN, on HSE06's structure": 2.35}, "valence_band_from_the_vacuum_eV": {"HSE06": -5.47, "screened hybrid": -5.77, "r²SCAN+rVV10": -5.34, "rev-vdW-DF2": -5.31, "r²SCAN+rVV10 with spin–orbit coupling": -5.09}, "static_screening_length_in_r²SCAN+rVV10_Å": 44.1, "formation_energy_eV_per_formula_unit": {"HSE06": -1.94, "r²SCAN+rVV10": -1.62, "rev-vdW-DF2": -1.48}}, "formation_energy_when_neutral_eV": {"from solid Te (P3_121) and solid Se (P3_121)": {"HSE06": 3.72, "r²SCAN+rVV10": 3.74, "rev-vdW-DF2": 3.47}, "on the two limits": "They are lower bounds, since a guest's own compounds with the host's elements may form first, which can raise them by several eV.", "W-rich, with Te from solid Te (P3_121)": {"HSE06": 1.78, "r²SCAN+rVV10": 2.12, "rev-vdW-DF2": 1.99}, "Se-rich, with Te from solid Te (P3_121)": {"HSE06": 3.72, "r²SCAN+rVV10": 3.74, "rev-vdW-DF2": 3.47}}, "energy_to_part_it_into_its_two_neutral_defects_eV": {"HSE06": 0.04, "r²SCAN+rVV10": 0.04, "rev-vdW-DF2": 0.04}, "charge_with_the_Fermi_level_at_mid_gap": {"HSE06": "0", "screened hybrid": "0", "r²SCAN+rVV10": "0", "rev-vdW-DF2": "0"}, "charges_stable_within_the_gap": {"HSE06": [0, -1], "screened hybrid": [0, -1]}, "charge_transition_levels": [{"transition": "(0/-1)", "from_the_vacuum_eV": {"HSE06": -3.8, "screened hybrid": -3.83, "r²SCAN+rVV10": -3.85, "rev-vdW-DF2": -3.85, "r²SCAN+rVV10 with spin–orbit coupling": -3.83}, "above_the_valence_band_eV": {"HSE06": 1.68, "screened hybrid": 1.93, "r²SCAN+rVV10": 1.5, "rev-vdW-DF2": 1.47, "r²SCAN+rVV10 with spin–orbit coupling": 1.26}, "below_the_conduction_band_eV": {"HSE06": 0.4, "screened hybrid": 0.64, "r²SCAN+rVV10": 0.2, "rev-vdW-DF2": 0.13, "r²SCAN+rVV10 with spin–orbit coupling": 0.15}}], "agreement_of_the_methods": "HSE06, r²SCAN+rVV10 and rev-vdW-DF2 agree on the sign of the formation energy from the elements, and span 0.27 eV, or 7% of the largest. HSE06, screened hybrid, r²SCAN+rVV10 and rev-vdW-DF2 agree on its charge at mid-gap. From the vacuum, the 4 functionals' (0/-1) levels span 0.05 eV, or 2% of HSE06's gap.", "states": [{"charge": 0, "method": "HSE06", "net_spin_μB": 0, "structure": "One Te lies 0.24 Å outwards and 0.16 Å sideways from a site of Se, with 3 W at 2.69, 2.71 and 2.74 Å. A site of Se is empty, and around it W–W is 3.03 and 3.06 (×2) Å, against 3.29 Å in the perfect sheet. The two sites are 3.29 Å apart, in one plane of atoms.", "Bader_charges_e": ["Te -0.28"], "one_electron_levels_in_the_gap_eV": {"HSE06": ["1.69: empty, 69% on W, 30% on Se", "1.75: empty, 69% on W, 29% on Se"], "r²SCAN+rVV10 with spin–orbit coupling": ["0.99 (×2): empty", "1.18 (×2): empty"]}, "nearest_atoms": ["Te 0.78 -1.36 1.87", "W -0.82 -0.38 -0.08", "W 0.84 -3.38 0.03", "W 0.75 2.25 -0.11", "W -2.32 2.24 -0.12", "W 2.49 -0.50 -0.02", "Se -2.37 4.10 1.59", "Se 0.80 4.11 1.59", "Se -3.96 1.36 1.59", "Se 2.42 1.40 1.61", "Se -2.42 -1.40 1.60", "Se 2.50 -4.32 1.68", "Se 4.14 -1.46 1.65", "Se 0.83 -1.48 -1.63", "Se -0.81 -4.33 1.68", "Se -0.78 1.36 -1.87"]}, {"charge": -1, "method": "HSE06", "net_spin_μB": 1, "structure": "One Te lies 0.22 Å outwards and 0.19 Å sideways from a site of Se, with 3 W at 2.70, 2.72 and 2.74 Å. A site of Se is empty, and around it W–W is 2.92, 3.13 and 3.20 Å, against 3.29 Å in the perfect sheet. The two sites are 3.29 Å apart, in one plane of atoms. Of the host's atoms, these have drawn together: W–W from 3.29 to 2.92 Å.", "largest_moments_μB": ["W 0.56", "W 0.23", "W -0.05"], "Bader_charges_e": ["Te -0.32"], "one_electron_levels_in_the_gap_eV": {"HSE06": ["0.98: up, filled, 69% on W, 29% on Se", "2.07: up, empty, 78% on W, 21% on Se", "1.98: down, empty, 65% on W, 32% on Se"], "r²SCAN+rVV10 with spin–orbit coupling": ["0.79: filled", "1.29: empty"]}, "charge_correction_eV": 0.74, "nearest_atoms": ["Te 0.77 -1.34 1.86", "W -0.88 -0.36 -0.07", "W 0.85 -3.39 0.04", "W -2.35 2.16 -0.12", "W 2.52 -0.51 -0.02", "W 0.84 2.26 -0.16", "Se -2.36 4.05 1.57", "Se 0.83 4.09 1.58", "Se -3.98 1.32 1.61", "Se -2.44 -1.40 1.62", "Se 2.45 1.40 1.60", "Se 0.82 -1.47 -1.60", "Se 2.51 -4.33 1.69", "Se 4.15 -1.47 1.65", "Se -0.80 -4.34 1.69", "Se -0.75 1.36 -1.87"]}], "run_times": ["r²SCAN+rVV10 single point in our DFT code (48 atoms): 18 s on 4 vCPUs (AMD EPYC).", "r²SCAN+rVV10 rough relaxations of the search, up to eight in turn, in our DFT code, 13 runs (47 atoms): 101 to 1,085 s each on 4 vCPUs (AMD EPYC 9755).", "relaxations with a learned potential, and not DFT (47 atoms): 7 s on one shared H100.", "relaxations with the learned potential PET-MAD, and not DFT (47 atoms): 117 s on 16 vCPUs (AMD EPYC).", "r²SCAN+rVV10 single point in our DFT code, 5 runs (107 to 108 atoms): 36 to 165 s each on 16 vCPUs (AMD EPYC, AMD EPYC 9755).", "r²SCAN+rVV10 relaxation in our DFT code, 7 runs (107 atoms): 128 to 393 s each on 16 vCPUs (AMD EPYC 9755, Intel Xeon 6975P-C).", "HSE06 single point in our DFT code (108 atoms): 14 s on one H200.", "HSE06 relaxation in our DFT code, 5 runs (107 atoms): 12 to 25 s each on one H100.", "HSE06 search for a lower electronic state in our DFT code, 3 runs (107 atoms): 48 to 69 s each on one H100.", "r²SCAN+rVV10 search for a lower electronic state in our DFT code, 3 runs (107 atoms): 437 to 730 s each on 16 vCPUs (AMD EPYC 9755, Intel Xeon 6975P-C).", "screened hybrid single point in our DFT code (108 atoms): 24 s on one H100.", "screened hybrid single point with a search for a lower electronic state in our DFT code, 3 runs (107 atoms): 42 to 117 s each on one H100.", "rev-vdW-DF2 single point in our DFT code (108 atoms): 27 s on 16 vCPUs (AMD EPYC).", "rev-vdW-DF2 relaxation with a search for a lower electronic state in our DFT code, 3 runs (107 atoms): 86 to 279 s each on 16 vCPUs (AMD EPYC 9755, Intel Xeon 6975P-C).", "r²SCAN+rVV10 spin–orbit single point in our DFT code (108 atoms): 14 s on one H100.", "r²SCAN+rVV10 spin–orbit single point with a search for a lower electronic state in our DFT code, 3 runs (107 atoms): 21 to 45 s each on one H100."]}